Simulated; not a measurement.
{"material": "amorphous As₂₆Ge₂₆Ga₁₇Se₃₁", "nominal_atomic_percent": {"As": 26.0, "Ga": 17.0, "Ge": 26.0, "Se": 31.0}, "how_its_cells_were_made": "A learned potential (a NEP) cooled 6 melts of about 100 atoms (starting temperature 1200 K) at 0.7 K/ps, under 0.3 GPa, and another, PET-MAD, annealed them. VASP, in r²SCAN+rVV10 without spin, then relaxed each glass's atoms and volume at 0 K. The melts were cooled under a load, which was chosen to bring six trial glasses near their measured densities. So fast a quench leaves more disorder than a real glass has, and the composition may really crystallise or unmix.", "cell": "Number 1 of 6. One cell's values scatter about the glass's.", "atoms_in_the_cell": {"As": 25, "Ga": 17, "Ge": 25, "Se": 30}, "structure": {"method": "A learned potential's quench, last relaxed in r²SCAN+rVV10 by our DFT code.", "cubic_cell_side_angstrom": 13.542, "positions_angstrom": {"As": [[6.51, 0.25, 7.69], [1.12, 0.0, 5.36], [11.49, 2.86, 5.37], [0.37, 11.1, 0.48], [4.89, 13.49, 10.93], [9.39, 7.24, 6.8], [7.14, 13.43, 10.04], [6.63, 10.22, 7.26], [2.61, 10.64, 7.21], [1.69, 4.06, 4.56], [5.6, 9.95, 9.45], [11.75, 3.27, 10.55], [8.34, 6.79, 11.28], [7.89, 10.36, 4.74], [12.45, 0.77, 2.18], [6.67, 9.29, 2.93], [4.66, 10.78, 5.78], [1.75, 11.41, 4.29], [9.95, 11.24, 1.78], [4.36, 2.33, 10.23], [5.12, 3.47, 6.02], [2.29, 13.08, 7.56], [4.37, 2.46, 0.42], [4.72, 1.47, 4.65], [5.81, 3.02, 12.09]], "Ga": [[12.03, 4.09, 12.83], [6.06, 4.93, 2.95], [0.16, 4.71, 2.67], [4.71, 7.66, 9.75], [2.34, 1.72, 4.07], [1.4, 9.21, 10.44], [0.84, 12.0, 11.73], [8.62, 1.35, 6.88], [8.87, 12.47, 0.01], [10.77, 12.56, 5.49], [1.99, 2.05, 13.49], [1.84, 5.57, 8.41], [1.16, 8.71, 0.79], [8.86, 8.86, 1.86], [9.08, 5.38, 13.18], [0.49, 2.73, 9.99], [2.95, 7.02, 2.83]], "Ge": [[12.29, 11.85, 2.2], [11.02, 4.61, 8.51], [4.48, 13.19, 6.36], [6.07, 5.5, 11.97], [3.78, 11.58, 9.39], [1.37, 0.95, 1.96], [2.11, 12.2, 1.91], [11.85, 7.59, 11.73], [5.2, 0.23, 13.51], [6.94, 0.06, 3.34], [8.84, 8.76, 12.92], [10.42, 6.62, 9.92], [0.0, 3.74, 6.26], [12.36, 0.63, 4.63], [7.7, 11.01, 10.26], [10.37, 11.27, 10.02], [3.25, 5.19, 6.22], [6.95, 7.8, 6.69], [9.48, 2.04, 11.21], [9.87, 8.94, 5.08], [13.18, 10.08, 3.74], [5.92, 2.58, 8.28], [7.39, 4.22, 4.95], [9.03, 12.25, 3.78], [6.2, 7.21, 4.33]], "Se": [[1.09, 2.24, 7.72], [13.11, 5.8, 7.43], [10.47, 7.71, 3.18], [8.32, 1.91, 4.5], [1.85, 4.62, 10.56], [11.47, 4.17, 3.37], [3.42, 8.88, 1.46], [4.36, 7.17, 12.03], [0.5, 7.13, 2.7], [10.35, 13.48, 7.69], [10.33, 8.58, 8.55], [7.3, 10.72, 12.68], [0.71, 4.17, 0.26], [11.79, 10.34, 5.86], [10.97, 9.82, 12.23], [0.71, 7.58, 12.14], [10.44, 13.22, 11.83], [8.25, 3.33, 8.25], [13.45, 10.98, 9.74], [3.77, 7.41, 5.14], [2.48, 7.92, 8.68], [11.33, 6.33, 0.2], [5.94, 6.25, 8.24], [7.48, 0.73, 0.95], [7.01, 5.86, 0.8], [9.9, 3.09, 0.04], [3.77, 4.9, 2.23], [2.97, 10.69, 11.58], [4.4, 11.92, 1.29], [1.44, 0.84, 11.4]]}}, "density": {"method": "The volume that VASP's r²SCAN+rVV10 gave after the learned potential's quench.", "known_error": "It was about 4% under the measured density in 32 chalcogenide glasses and films.", "g_per_cm3": 4.84}, "thermal_conductivity": {"method": "Calculated by the harmonic theory of Allen and Feldman, in r²SCAN+rVV10 without spin, by our plane-wave PAW DFT code. That relaxed the cell's atoms again at its volume, to 0.003 eV/Å, and found its force constants by perturbation theory, at 420 eV and Γ. They were interpolated to 4×4×4 wavevectors. The long-ranged forces of the Born charges are left out in this cell, where the filled and empty levels at that k-point, which may be a defect's, lie within 0.5 eV, and the levels there are smeared by 0.05 eV. A mode's diffusivity sums its couplings to the others by the heat flux, and we gave that sum's delta function a Gaussian's standard deviation of 0.51 meV, which is four spacings of the lower half of the modes. The modes have Bose–Einstein statistics, and the structure is frozen at every temperature. Anharmonicity, the long free paths of sound waves, any electrons' heat and a film's interfaces are left out.", "known_error": "It usually reads low, and it failed its check on changes. For about 35 chalcogenide glasses and films at room temperature, it gave a median of about 0.75 of the measured value, and 0.6 to 1.15 for eight in ten. Most bulk selenides read about 0.7, as did Ge₂Sb₂Te₅, the best-measured film, while one laboratory's films and two Te-rich glasses mostly read high. It followed the changes among bulk Ge–Ga–Se glasses, but among like tellurides it did worse than assuming none. Other temperatures are unchecked, and many such glasses soften or crystallise below 600 K.", "at_300_k_w_per_m_k": 0.229, "along_x_y_and_z_at_300_k_w_per_m_k": [0.213, 0.237, 0.238], "by_temperature_w_per_m_k": {"100 K": 0.198, "150 K": 0.216, "200 K": 0.223, "250 K": 0.227, "300 K": 0.229, "400 K": 0.231, "500 K": 0.232, "600 K": 0.233}}, "run_times": ["r²SCAN+rVV10 relaxation, perturbation theory and Allen–Feldman sums in our DFT code (97 atoms): 3,253 s on 16 vCPUs (AMD EPYC)."]}